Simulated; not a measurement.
{"step": "H2O* → OH* + H*", "covered_by": "CH2CHCHCH2*, 2 in the cell, or 1.8 a nm²", "face": "Mo(110)", "about": "Part of a network of reactions for the thermal atomic layer deposition of Mo on itself. The slab was cut from the crystal at rev-vdW-DF2's lattice (a = 3.149 Å), and is 6.7 Å thick, with its lowest 50% of atoms held. In rev-vdW-DF2's tests of this slab with Cl, CO and an adatom, a finer k-mesh than the energies' moved an energy of adsorption by up to 0.03 eV (1.5%), a wider cell (where the site was the same) by 0.02 eV (0.8%), and more held layers by 0.02 eV (0.9%), where the percentages are of those energies' mean size. ", "method": "Plane-wave PAW DFT in our DFT code. rev-vdW-DF2 made the structures and vibrations, from starts that learned potentials proposed, and r²SCAN+rVV10, optB88-vdW and RPBE are single points on those structures. optB88-vdW is close kin to rev-vdW-DF2, so their agreement shows little. RPBE has no dispersion, so it binds large fragments too weakly, to the slab and to each other. A star marks what is adsorbed. Energies are electronic, with no zero-point energy unless they say so. PET-MAD ran with D3 dispersion. The slab is Mo64, with its lowest 32 atoms held, in a cell of 1.12 nm² by 22.5 Å, with a dipole correction. Its k-mesh is 2×2 shifted for structures and 3×3 for energies, which are extrapolated from a Gaussian smearing of 0.2 eV. Each energy had a search for lower electronic states. rev-vdW-DF2's also tested for a magnet, and the other methods have spin only where it found one. In a bond or a structure the slab's atoms are marked (s) and the layer's (l), and z is from the slab's highest atom under the layer alone. Atoms count as bonded within 1.22 times the sum of their covalent radii plus 0.1 Å, and hollows of different stacking aren't told apart. Wavenumbers are with the slab held still, so by the reduced mass the stretch of a bond to one of its atoms is too low, by up to about half where that atom is much the lighter. The layer is held still too, so the stretch of a heavy atom's bond to one of its light atoms can be several times too low. The layer's copies are spectators, and whatever the equation names is added to them. Every structure has that same count, which stay whole on the slab but are arranged anew, and its energy is taken against the layer alone, as its own search arranged it, which needn't be the lowest way. What is added can squeeze the spectators into the rest of a small cell, which can cost more than on a wide face at this coverage. Only a metal atom that is added, bare or in a complex, may bond to spectators, and not if one of its ligands is their like. Any other bond to one counts as another species, and so as another step. Whether such a layer would form, or last at a process's temperature, isn't tested here. Each reactant and product is at its lowest found, in a cell of its own with the whole layer.", "the_layer_alone_in_rev-vdW-DF2": {"copies_by_their_bonds": {"C to 2 Mo (×4); H to 1 Mo": 1, "C to 1 Mo; C to 2 Mo (×2); C to 3 Mo; H to 1 Mo (×2)": 1}}, "search": "The learned potential PET-MAD began 18 scans and 40 guesses with the bonds half made, tried tops in 96 further arrangements of the spectators, and refined the lowest. DFT tried 3 of its lowest paths, and a lower one may exist. Moves between sites, of the spectators too, are taken to be faster than the step.", "known_errors": ["Against 15 barriers of small molecules on Ru, Rh, Ir and NiAl, derived from measurements (three are those of functionals that match molecular beams, one of them RPBE), the mean absolute error was 0.41 eV (46% of the mean size) in rev-vdW-DF2, 0.50 (55%) in r²SCAN+rVV10, 0.35 (39%) in optB88-vdW and 0.16 (18%) in RPBE. On average rev-vdW-DF2 put the 7 from the gas 0.56 eV (77%) too low, the 5 splittings on the surface 0.29 eV (31%) too low and the 3 recombinations 0.28 eV (22%) too high. In rev-vdW-DF2, 29 differences between them of over 0.2 eV (0.87 on average) were 58% off, and 86% had the right sign. So rev-vdW-DF2 missed our pass mark (0.2 eV and 25%, with differences under 50% off and 85% right in sign). RPBE met it. Trends between faces are barely tested. No measured case had a halogen, a precursor or a large ligand, or was on Mo or a silicide.", "That check is of clean faces. Among spectators only two values were checked, water's binding among O on Ru and CO's barrier to burning among O on Rh (with 0.44 of a layer, against the measured 0.5), and the mean absolute error was 0.18 eV (20% of the mean size) in rev-vdW-DF2, 0.33 (37%) in r²SCAN+rVV10, 0.18 (21%) in optB88-vdW and 0.27 (30%) in RPBE. These are too few for a pass.", "A lower arrangement may exist. A fragment that is no step's reactant has seldom had such a start.", "Of 161 random states and tops on covered faces, a search twice as long from another seed found one lower by over 0.1 eV for 29 (18%), by 1.12 eV at most, and only a higher one for 25. It found one for 1 of the 2 that had none.", "In 14 random cases with no spin in the narrower cells, VASP's r²SCAN+rVV10 gave the saddles' heights over their two ends within 0.008 eV of this program's on average (1.0% of their mean size), and 0.04 eV at worst."], "outcome": "The top is a saddle that was converged on DFT's forces, with a negative curvature along its mode. DFT relaxations from its two sides gave the structures before and after it. Those could stop at 0.05 eV/Å, so either may be a shelf and no true minimum.", "top_above_the_reactants_eV": {"covered": {"rev-vdW-DF2": 0.33, "r²SCAN+rVV10": 0.34, "optB88-vdW": 0.36, "RPBE": 0.5, "range": "0.17 eV, 44% of their mean size (0.03 eV without RPBE)"}, "clean": {"rev-vdW-DF2": 0.37, "r²SCAN+rVV10": 0.37, "optB88-vdW": 0.4, "RPBE": 0.54}}, "top_above_the_free_molecule_eV": {"covered": {"rev-vdW-DF2": -0.27, "r²SCAN+rVV10": -0.38, "optB88-vdW": -0.24, "RPBE": 0.34, "range": "0.72 eV, 234% of their mean size (0.14 eV without RPBE)", "signs": "differ, but only by RPBE's"}, "clean": {"rev-vdW-DF2": -0.31, "r²SCAN+rVV10": -0.43, "optB88-vdW": -0.28, "RPBE": 0.25}}, "top_above_the_products_eV": {"covered": {"rev-vdW-DF2": 1.87, "r²SCAN+rVV10": 2.09, "optB88-vdW": 1.87, "RPBE": 1.68, "range": "0.41 eV, 22% of their mean size (0.22 eV without RPBE)"}, "clean": {"rev-vdW-DF2": 1.81, "r²SCAN+rVV10": 1.95, "optB88-vdW": 1.86, "RPBE": 1.71}}, "reaction_energy_eV": {"covered": {"rev-vdW-DF2": -1.54, "r²SCAN+rVV10": -1.74, "optB88-vdW": -1.52, "RPBE": -1.18, "range": "0.56 eV, 37% of their mean size (0.22 eV without RPBE)", "signs": "agree"}, "clean": {"rev-vdW-DF2": -1.43, "r²SCAN+rVV10": -1.58, "optB88-vdW": -1.45, "RPBE": -1.17}}, "rise_of_the_top_from_the_clean_face_eV": {"rev-vdW-DF2": 0.04, "r²SCAN+rVV10": 0.04, "optB88-vdW": 0.04, "RPBE": 0.09, "range": "0.05 eV, of values near zero (0.00 eV without RPBE)", "signs": "agree"}, "rates": {"about": "By transition-state theory, at kT/h over the highest in free energy of the top and the two sides, with no tunnelling, diffusion or count of equivalent paths. Where two fragments meet, a constant is per site, and is to be multiplied by both coverages. The adsorbate's atoms vibrate harmonically on a rigid slab, with imaginary modes and those under 50 cm⁻¹ raised to that, which understates the entropy of what is loosely bound. They leave out the layer's own vibrations and the entropy of its arrangements.", "°C": [200, 300, 400], "forward": {"rev-vdW-DF2_zero_point_change_to_the_top_eV": -0.16, "rev-vdW-DF2_prefactor_over_the_top_at_300_°C_per_s": "1.4e+12", "log10_rate_constant_per_s": {"rev-vdW-DF2": [10.3, 10.6, 10.9], "r²SCAN+rVV10": [10.2, 10.5, 10.8], "optB88-vdW": [10.1, 10.4, 10.7], "RPBE": [8.5, 9.1, 9.6], "range": [1.8, 1.5, 1.3], "range_without_RPBE": [0.2, 0.2, 0.2]}}, "backward": {"rev-vdW-DF2_zero_point_change_to_the_top_eV": -0.06, "rev-vdW-DF2_prefactor_over_the_top_at_300_°C_per_s": "2.2e+13", "log10_rate_constant_per_s": {"rev-vdW-DF2": [-6.0, -2.5, -0.1], "r²SCAN+rVV10": [-8.3, -4.4, -1.7], "optB88-vdW": [-6.0, -2.6, -0.2], "RPBE": [-4.0, -0.9, 1.3], "range": [4.3, 3.5, 3.0], "range_without_RPBE": [2.3, 1.9, 1.6]}}, "from_the_gas": {"about": "Of an ideal gas that is trapped at every collision, and then either leaves or takes this step, on 15 sites a nm². It assumes a free way to where the path begins, which may be a ready hole in the layer, so the real chance may be orders of magnitude lower.", "collisions_per_site_and_s_at_10_Pa": [19000.0, 17000.0, 16000.0], "log10_chance_per_collision_if_the_way_in_is_free": {"rev-vdW-DF2": [0.0, -0.2, -0.3], "r²SCAN+rVV10": [0.0, 0.0, -0.1], "optB88-vdW": [-0.1, -0.3, -0.5], "RPBE": [-5.5, -5.0, -4.6], "range": [5.5, 5.0, 4.5], "range_without_RPBE": [0.1, 0.3, 0.4]}}}, "in_rev-vdW-DF2": {"apart": {"H2O*": "O to 1 Mo", "H*": "H to 3 Mo", "OH*": "O to 3 Mo"}, "along_the_path": {"before": {"eV_against_the_top_on_the_structures_mesh": -0.25, "parting_O1–H3_Å": 0.99, "bonded": "O to 1 Mo"}, "top": {"eV_against_the_top_on_the_structures_mesh": 0.0, "parting_O1–H3_Å": 1.19, "bonded": "O to 2 Mo; H to 1 Mo"}, "after": {"eV_against_the_top_on_the_structures_mesh": -1.55, "parting_O1–H3_Å": 2.32, "bonded": "O to 2 Mo; H to 3 Mo"}}, "at_the_top": {"bonds_to_the_slab_Å": {"O1–Mo(s)": [2.28, 2.39], "H3–Mo(s)": [2.12]}, "own_bonds_Å": {"O1–H2": 0.98, "O1–H3": 1.19}, "bader_charge_e": -0.37, "bader_charges_e": {"O1": -1.15, "H2": 0.55, "H3": 0.23}, "work_function_eV": {"the_layer_alone": 3.87, "with_it": 3.68}, "wavenumbers_cm-1": "1088i 149 200 310 452 550 984 1263 3502", "to_the_nearest_spectators_Å": ["O1–H(l) 2.55", "H3–H(l) 2.81"], "structure_Å": "O1 0.00 0.00 1.75; H2 0.34 0.69 2.35; H3 0.74 -0.89 1.47; Mo(s) -1.36 0.41 -0.04; Mo(s) 1.43 0.28 -0.15; H(l) -0.89 -2.25 2.56; H(l) 2.99 -2.44 2.10"}}, "doubts": ["The barrier to getting through the layer from the gas has no estimate here, and may be what limits this step."], "run_times": ["a search for a fragment's layers with the learned potential PET-MAD (114 atoms): 840 s on 16 vCPUs (AMD EPYC).", "anneals by molecular dynamics, and relaxations with a learned potential, and not DFT (84 atoms): 120 s on one shared H100.", "relaxations with a learned potential, and not DFT (84 atoms): 2 s on one shared H100.", "rev-vdW-DF2 relaxation of a slab in our DFT code, 5 runs (84 atoms): 70 to 103 s each on 16 vCPUs (AMD EPYC).", "rev-vdW-DF2 single point on a slab in our DFT code, with a search for lower electronic states, 4 runs (84 to 87 atoms): 33 to 390 s each on 16 vCPUs (AMD EPYC).", "a search for a fragment's poses with the learned potential PET-MAD (67 atoms): 46 s on 16 vCPUs (AMD EPYC).", "a search for a step's saddles with the learned potential PET-MAD, 2 runs (67 to 87 atoms): 572 to 903 s each on 16 vCPUs (AMD EPYC).", "a search for a fragment's poses among spectators with the learned potential PET-MAD (87 atoms): 260 s on 16 vCPUs (AMD EPYC).", "rev-vdW-DF2 search for a saddle and its ends in our DFT code, with the learned potential PET-MAD choosing the steps (87 atoms): 1,347 s on 16 vCPUs (Intel Xeon).", "r²SCAN+rVV10 single point on a slab in our DFT code, with a search for lower electronic states, 2 runs (84 to 87 atoms): 126 to 206 s each on 16 vCPUs (AMD EPYC).", "optB88-vdW single point on a slab in our DFT code, with a search for lower electronic states, 2 runs (84 to 87 atoms): 47 to 70 s each on 16 vCPUs (AMD EPYC).", "RPBE single point on a slab in our DFT code, with a search for lower electronic states, 2 runs (84 to 87 atoms): 39 to 57 s each on 16 vCPUs (AMD EPYC).", "rev-vdW-DF2 force constants of an adsorbate by finite differences in our DFT code (87 atoms): 385 s on 16 vCPUs (Intel Xeon)."]}